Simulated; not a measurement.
{"formula": "Tl2TiGe3O9", "space_group": "P6_3/m", "property": "Bader charges", "method": {"name": "r²SCAN, with Bader's analysis of the density", "program": "our DFT code", "known_error": "In our tests on over 100 crystals, our DFT code's and VASP's mean charges of an element differed by 0.01 e in the median, and by about 0.3 e at most, in perchlorates, where our DFT code's match a calculation with all the electrons."}, "notes": ["Sites are numbered by element in the order of the structure's list, and are given only where an element's atoms differ by 0.05 e or more.", "A Bader charge is not an oxidation state: in a salt it's usually smaller, and in an alloy it also counts how the atoms share the space.", "Our own script averages the atoms' charges, and gives any maximum of the density on a bond between two like atoms of a non-metal or metalloid to those atoms.", "The values leave out spin–orbit coupling.", "The remaining notes are on the crystal's structure and ground state.", "In a wide-gap oxide of Ti, V, Nb, Ta, Mo or W, the gap in r²SCAN is typically 0 to 15% below the measured edge of absorption, by our tests."], "structure": {"cell": {"a": 6.991, "c": 10.364}, "sites": [["Tl", "4f", "1/3", "2/3", 0.0553], ["Ti", "2b", 0, 0, 0], ["Ge", "6h", 0.3669, 0.1221, 0.25], ["O", "6h", 0.476, 0.4108, 0.25], ["O", "12i", 0.0027, 0.7716, 0.6078]], "relaxed_in": "r²SCAN", "starting_structure": "a measured one from the Crystallography Open Database"}, "values": {"mean_charges_e": {"Tl": 0.83, "Ti": 2.44, "Ge": 2.48, "O": -1.28}, "charges_of_unlike_sites_e": {"O1": -1.32, "O2": -1.26}, "mean_basin_volumes_Å3": {"Tl": 28.2, "Ti": 6.8, "Ge": 7.7, "O": 14.8}}, "ground_state": {"method": "r²SCAN", "program": "our DFT code", "energy_above_hull_meV_per_atom": 2, "magnetic_order": "none"}, "run_times": {"this_property": ["Our DFT code, r²SCAN single point with Bader charges (30 atoms, 108 k-points): 16 s on 16 vCPUs (AMD EPYC)."]}}